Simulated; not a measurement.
{"formula": "EuTiO3", "space_group": "Pm-3m", "property": "magnetic ground state among collinear orders", "method": {"name": "r²SCAN", "program": "dft", "known_error": "On compounds whose moments are Eu's in our tests, it told rightly whether a magnet has a net moment or is an antiferromagnet in 40 of 65, gave a net moment to 25 of the 51 antiferromagnets, and gave moments to all 6 that have no magnetic order. Its competing phases and elements may have used one too. Put on one zero, their energies agreed within 0.13 meV per atom in nine of ten, but about one magnetic run in fifty ended in another state."}, "notes": ["The moments are spins alone, and a site's is that within a sphere whose radius is about 0.4 of its atom's shortest bond.", "A real form can lie above another if it is made at high pressure or temperature. DFT can also misrank two forms, as r²SCAN puts rutile above anatase, and hcp Co above bcc.", "r²SCAN can make the volume of a compound of divalent Eu 5% too small.", "r²SCAN can choose the wrong magnetic order in a metal."], "caution": "Some of these results are doubtful; see the notes after them.", "values": {"magnetic_order": "antiferromagnetic", "kind_of_order_is_decided_in_this_method": false, "net_moment_μB_per_formula_unit": 0.0, "site_moments_μB": {"Eu": [6.68, -6.68]}, "list_of_orders": [{"order": "the ground state's order (spins opposed in all of the Eu–Eu pairs at 3.90 Å and none at 5.51 Å)", "energy_meV_per_magnetic_atom": -4.3}, {"order": "parallel spins", "energy_meV_per_magnetic_atom": 0}, {"order": "spins opposed in 1/3 of the Eu–Eu pairs at 3.90 Å and 2/3 at 5.51 Å", "energy_meV_per_magnetic_atom": 4.0}, {"order": "spins opposed in 2/3 of the Eu–Eu pairs at 3.90 Å and 2/3 at 5.51 Å", "energy_meV_per_magnetic_atom": 4.1}]}, "measured": ["Measured on EuTiO3 (perovskite, slightly tetragonal at low temperature, I4/mcm): saturation moment per atom 1.346 μB (powder, SQUID magnetometry).", "Measured on EuTiO3 (I4/mcm): saturation moment per atom 1.386 μB (powder, in a saturating field, 1.3 K, saturation magnetisation above 1.4 T)."], "structure": {"cell": {"a": 3.899}, "sites": [["Eu", "1a", 0, 0, 0], ["Ti", "1b", 0.5, 0.5, 0.5], ["O", "3c", 0, 0.5, 0.5]], "relaxed_in": "r²SCAN", "starting_structure": "a measured one from the Crystallography Open Database"}, "ground_state": {"method": "r²SCAN", "program": "dft", "energy_above_hull_meV_per_atom": 15}, "notes_on_the_results": {"notes": ["By their coarse meshes of k-points, the list's energies can be several meV off.", "The crystal lies 15 meV per atom above another structure of this formula, one built by analogy with a form of CaTiO₃, in space group Pnma.", "The magnetic order is undecided, since the lowest states are too close to rank with confidence. One of them has a net moment of 7.0 μB per formula unit, and the values are for another. Spins are opposed in all of the Eu–Eu pairs at 3.90 Å and in none at 5.51 Å. The spins form alternating (111) layers, 2.3 Å apart. The pairs that O bridges at over 140° are Eu–O–Eu at 5.51 Å (180°), all parallel.", "This is the lowest state found from 16 collinear starts. The list's distances and energies, per Eu, are from rougher runs with fewer k-points, on the structure relaxed from parallel spins. With the full k-points, and relaxed only where that promised a gain, this state lies 3.8 meV per Eu below parallel spins. Relaxing this order promised next to no gain, so its structure is the one to which the parallel start relaxed.", "r²SCAN puts europium's filled 4f states too high, which often closes a gap. In that functional the crystal's electrons nearly fill whole bands, so the real one may well be a semiconductor."]}}